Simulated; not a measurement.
{"formula": "FeCo4Ni7", "space_group": "P-1", "property": "magnetic moments under pressure", "method": {"name": "r²SCAN, from cells of slightly less and more volume with the shape and atoms relaxed, at 0 K", "program": "dft", "known_error": "In our tests of r²SCAN on three strongly magnetic metals, the net moment's fall with pressure was within 12% of the measured one in two of them, but three times too small in YFe₂, and in 29 crystals whose d ln m/d ln V was 1 or more, another meta-GGA found no magnetic order in half, and typically differed by a factor of two in the rest."}, "notes": ["The remaining notes are on the crystal's structure and ground state.", "r²SCAN puts the magnetic metals Cr, Fe and Co too low in energy beside many of their compounds, so one that has been made can seem unstable, most of all where that element is among its competing phases.", "r²SCAN can give a metal moments that are too large, or that the real one lacks, and can choose the wrong order."], "values": {"log_moment_slope_with_log_volume": 0.49, "hydrostatic_bulk_modulus_GPa": 215}, "structure": {"cell": {"a": 4.235, "b": 5.007, "c": 6.469, "alpha": 78.91, "beta": 72.85, "gamma": 90.08}, "sites": [["Fe", "1a", 0, 0, 0], ["Co", "2i", 0.0029, 0.1683, 0.3367], ["Co", "2i", 0.4972, 0.5823, 0.6659], ["Ni", "1c", 0, 0.5, 0], ["Ni", "2i", -0.0012, 0.3337, 0.6669], ["Ni", "2i", 0.4984, 0.2536, 0.9985], ["Ni", "2i", 0.4976, 0.0826, 0.6661]], "relaxed_in": "r²SCAN", "starting_structure": "a calculated one from the Alexandria database"}, "ground_state": {"method": "r²SCAN", "program": "dft", "energy_above_hull_meV_per_atom": 31, "magnetic_order": "ferromagnetic"}, "notes_on_the_results": {"notes": ["With 2% less and more volume (steps of 0.02 in ln V), and the shape and atoms relaxed, in the same magnetic order, the pressure changes by +4.51 and −4.10 GPa, which is a bulk modulus of 215 GPa. Each 1% of volume changes a by 0.31%, b by 0.35% and c by 0.31%, and the angles too.", "The integral of the spin density's size, which is 1.51 μB per atom, changes by −1.01% when squeezed and by +0.95% when stretched, so d ln m/d ln V is 0.49. The net moment changes by −0.120 and +0.110 μB per formula unit."]}, "run_times": {"this_property": ["r²SCAN relaxation in a fixed cell, 11 runs (12 atoms, 700 k-points, spin-polarised): from 42 s (1 step) to 3.9 min (3 steps) on 16 vCPUs, summing to 21 min."]}}